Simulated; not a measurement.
{"series": "Ru(PF3)5* → Ru(PF3)4* + PF3* on Ru(0001)", "what_changes": "the layer that covers the face", "about": "These values are gathered from the members' own records, and the series may have further members that aren't given here. A pair of members is compared in the methods that have both. The methods disagree on it if two put it in opposite orders, each by more than any stated margin, and it's otherwise too close to tell if one is within that margin. Signs are counted likewise. A percentage is null where the mean size is within the margin. Agreement between methods doesn't show that they're right.", "quantities": [{"quantity": "the top above the free molecule, in eV", "methods_and_checks": ["Plane-wave PAW DFT. rev-vdW-DF2 made the structures and vibrations, from starts that learned potentials proposed, and r²SCAN+rVV10, optB88-vdW and RPBE are single points on those structures. optB88-vdW is close kin to rev-vdW-DF2, so their agreement shows little. RPBE has no dispersion, so it binds large fragments too weakly, to the slab and to each other. A star marks what is adsorbed. Energies are electronic, with no zero-point energy unless they say so. PET-MAD ran with D3 dispersion. A covered cell keeps its whole layer, and no barrier to getting through that is counted. Against 15 barriers of small molecules on Ru, Rh, Ir and NiAl, derived from measurements (three are those of functionals that match molecular beams, one of them RPBE), the mean absolute error was 0.41 eV (46% of the mean size) in rev-vdW-DF2, 0.50 (55%) in r²SCAN+rVV10, 0.35 (39%) in optB88-vdW and 0.16 (18%) in RPBE. On average rev-vdW-DF2 put the 7 from the gas 0.56 eV (77%) too low, the 5 splittings on the surface 0.29 eV (31%) too low and the 3 recombinations 0.28 eV (22%) too high. In rev-vdW-DF2, 29 differences between them of over 0.2 eV (0.87 on average) were 58% off, and 86% had the right sign. So rev-vdW-DF2 missed our pass mark (0.2 eV and 25%, with differences under 50% off and 85% right in sign). RPBE met it. Trends between faces are barely tested. No measured case had a halogen, a precursor or a large ligand, or was on Mo or a silicide. That check is of clean faces. Among spectators only two values were checked, water's binding among O on Ru and CO's barrier to burning among O on Rh (with 0.44 of a layer, against the measured 0.5), and the mean absolute error was 0.18 eV (20% of the mean size) in rev-vdW-DF2, 0.33 (37%) in r²SCAN+rVV10, 0.18 (21%) in optB88-vdW and 0.27 (30%) in RPBE. These are too few for a pass."], "members": [{"member": "none", "note": "The saddle's mode hardly changes the reacting Ru–P distance, so it's mainly another motion, such as a turn, a slide or an approach to the slab.", "rev-vdW-DF2": -0.07, "r²SCAN+rVV10": -0.64, "optB88-vdW": -0.34, "RPBE": 2.06}, {"member": "PF3*, 3 in the cell, or 1.9 a nm²", "note": "The saddle's mode hardly changes the reacting Ru–P distance, so it's mainly another motion, such as a turn, a slide or an approach to the slab. Its own record lists doubts.", "rev-vdW-DF2": -0.27, "r²SCAN+rVV10": -0.89, "optB88-vdW": -0.67, "RPBE": 2.09}, {"member": "I*, 4 in the cell, or 2.5 a nm²", "note": "The saddle's mode hardly changes the reacting Ru–P distance, so it's mainly another motion, such as a turn, a slide or an approach to the slab. Its own record lists doubts. ", "rev-vdW-DF2": -0.1, "r²SCAN+rVV10": -0.63, "optB88-vdW": -0.47, "RPBE": 2.17}, {"member": "N*, 6 in the cell, or 3.8 a nm²", "note": "Its own record lists doubts.", "rev-vdW-DF2": 0.48, "r²SCAN+rVV10": 0.02, "optB88-vdW": 0.18, "RPBE": 3.09}, {"member": "O*, 8 in the cell, or 5.0 a nm²", "note": "Its own record lists doubts.", "rev-vdW-DF2": 0.92, "r²SCAN+rVV10": 0.46, "optB88-vdW": 0.64, "RPBE": 3.67}, {"member": "CO*, 9 in the cell, or 5.7 a nm²", "rev-vdW-DF2": -0.01, "r²SCAN+rVV10": -0.94, "optB88-vdW": -0.19, "RPBE": 4.52}, {"member": "NH*, 9 in the cell, or 5.7 a nm²", "note": "On the lowest proposed path DFT couldn't converge this step's saddle, so the barrier is only an estimate, which may be too high or too low.", "rev-vdW-DF2": 0.46, "r²SCAN+rVV10": 0.45, "optB88-vdW": 0.07, "RPBE": 1.74}, {"member": "H*, 12 in the cell, or 7.5 a nm²", "note": "In DFT a rough band between a minimum of the reactants and one of the products showed no saddle above both, so the top is the highest minimum on it. Its own record lists doubts.", "r²SCAN+rVV10": 0.1, "optB88-vdW": 0.27, "RPBE": 2.86}, {"member": "O*, 12 in the cell, or 7.5 a nm²", "note": "Its own record lists doubts.", "rev-vdW-DF2": 0.3, "r²SCAN+rVV10": -0.07, "optB88-vdW": -0.17, "RPBE": 2.46}]}]}